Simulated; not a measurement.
{"formula": "MgTe", "space_group": "R-3m", "property": "relaxed structure and formation energy", "method": {"name": "r²SCAN+rVV10", "program": "dft", "known_error": "On layered crystals in our tests, it missed measured formation enthalpies by 0.08 eV per atom and volumes by 1.9% on average. Its competing phases and elements may have used any of our builds. Put on one zero, their energies agreed within 0.13 meV per atom in nine of ten, but about one magnetic run in fifty ended in another state."}, "notes": ["The values with spin–orbit coupling rest on a further run, with no atom moved. All the others leave it out.", "The hull is built from a list of measured and predicted phases of these elements, in the same method. Most of those were relaxed by a learned potential and then loosely by DFT, which in a few left the potential's cell as it was.", "The formation energy is relative to hcp Mg and trigonal Te.", "The gap in r²SCAN+rVV10 is typically 20 to 30% too narrow, by our tests.", "With spin–orbit coupling a gap in r²SCAN+rVV10 is usually too narrow, so it needn't be nearer the real one than the gap without."], "structure": {"cell": {"a": 4.633, "c": 21.359}, "sites": [["Mg", "6c", 0, 0, 0.1173], ["Te", "6c", 0, 0, 0.2526]], "relaxed_in": "r²SCAN+rVV10", "before_relaxation": {"source": "a calculated one from the Alexandria database", "space_group": "P-3m1", "cell": {"a": 4.67, "c": 24.102}, "sites": [["Mg", "2c", 0, 0, 0.1143], ["Mg", "2d", "1/3", "2/3", 0.2012], ["Mg", "2d", "1/3", "2/3", 0.4564], ["Te", "2c", 0, 0, 0.2349], ["Te", "2d", "1/3", "2/3", 0.0805], ["Te", "2d", "1/3", "2/3", 0.5772]]}}, "values": {"formation_energy_eV_per_atom": -0.958, "energy_above_hull_meV_per_atom": 71, "cohesive_energy_eV_per_atom": 3.12, "band_gap_eV": 2.47, "gap_is_direct": false, "least_direct_gap_eV": 2.73, "density_g_per_cm3": 3.81, "volume_Å3_per_atom": 33.08, "magnetic_order": "none", "formation_energy_with_spin_orbit_eV_per_atom": -0.949, "band_gap_with_spin_orbit_eV": 2.33, "least_direct_gap_with_spin_orbit_eV": 2.59, "dimensions_of_bonding": 2, "is_polar": false, "nearest_neighbours_Å": {"Mg–Te": 2.79}, "neighbours": {"Mg": "4 Te (3 at 2.79 and 1 at 2.89 Å) [MgTe₄ tetrahedron, angles 106 to 112°]", "Te": "4 Mg (3 at 2.79 and 1 at 2.89 Å)"}, "shortest_distances_of_other_pairs_Å": {"Mg–Mg": 3.41}, "lowest_mixture_of_other_formulas": [{"formula": "MgTe2", "space_group": "Pa-3", "share_of_atoms": 0.75, "formation_energy_eV_per_atom": -0.716, "structure_is_from": "the Materials Project"}, {"formula": "Mg", "share_of_atoms": 0.25}], "energy_above_that_mixture_meV_per_atom": -422}, "measured": ["Measured on MgTe (F-43m): band gap 3.5 eV (quoted in the Experimental column of Table 1).", "Measured on MgTe (F-43m): band gap 3.6 eV.", "Measured on MgTe (zincblende, F-43m): band gap 3.4 eV (direct, low temperature).", "Measured on MgTe (phase not stated): cohesive energy 571 kJ/mol (heats of formation).", "Measured on MgTe (phase not stated): cohesive energy 132 kcal/mol (four-coordinate structure).", "Measured on MgTe (wurtzite, P63mc): density 3.86 g/cm³ (calculated (X-ray) density).", "Measured on MgTe (wurtzite, P63mc): density 3.85 g/cm³.", "Measured on MgTe (wurtzite (B4), P63mc): formation enthalpy -208 kJ/mol (298 K).", "Measured on MgTe (wurtzite (B4), P63mc): formation enthalpy -1.08 eV/atom (298 K).", "Measured on MgTe (wurtzite, P63mc): formation enthalpy -1.084 eV/atom (298 K).", "Measured on MgTe (P63mc): volume 33.00 Å³/atom (diffraction)."], "notes_on_the_results": {"notes": ["DFT reaches this structure both by itself and after a learned potential has taken the relaxation's first steps. No distortion of lower symmetry was looked for, except any that an order of spins or orbitals brings, so the crystal may be unstable against one.", "The crystal's relaxation began in space group P-3m1 with 12 atoms in the primitive cell, and ended within 0.03 Å of the higher symmetry of space group R-3m.", "Through its 4 Te, Mg shares edges with 3 Mg, and corners with 6 Mg (Mg–Te–Mg 112°).", "The strongest bonds, judged by their lengths, form layers, and the shortest contact between those is Te–Te at 4.37 Å.", "The crystal lies 71 meV per atom above another structure of this formula, a measured one (COD 1538744) in space group P6_3mc. That structure has a formation energy of −1.029 eV per atom and 33.2 Å³ per atom, and is listed with 4 atoms in its primitive cell. On its own mesh of k-points, that structure's gap is 3.2 eV in r²SCAN+rVV10.", "No moments survive from a start with parallel spins.", "The band gap is indirect, from Γ to the zone-boundary point k = (0, 0.5, 1). The least direct gap lies at Γ. Here k is in the reciprocal axes of the conventional cell."]}, "run_times": {"relaxation_and_ground_state": ["The learned potential PET-MAD, first guess at the structure, which DFT may not use (12 atoms): 10 s on 4 vCPUs (AMD EPYC).", "r²SCAN+rVV10 single point, 4 runs: from 5 s (4 atoms, 49 k-points) to 13 s (12 atoms, 36 k-points, spin-polarised) on 4 vCPUs (AMD EPYC), summing to 37 s.", "r²SCAN+rVV10 relaxation, 3 runs (12 atoms): from 7 s (36 k-points, 2 steps) to 8 s (144 k-points, 2 steps) on 16 vCPUs (AMD EPYC), summing to 23 s.", "r²SCAN+rVV10 relaxation, 4 runs: from 6 s (4 atoms, 108 k-points, 2 steps) to 18 s (12 atoms, 25 k-points, 5 steps) on 4 vCPUs (AMD EPYC), summing to 47 s.", "r²SCAN+rVV10 single point with band energies, 2 runs (4 atoms, 108 k-points): 5 s (bands at 13 k-points) and 6 s (bands at 48 k-points) on 4 vCPUs (AMD EPYC).", "r²SCAN+rVV10+SOC single point with band energies (4 atoms, 49 k-points, bands at 7 k-points): 6 s on 4 vCPUs (AMD EPYC).", "r²SCAN+rVV10+SOC single point with band energies (4 atoms, 49 k-points, with a search for the band edges over many further k-points): 5 s on 16 vCPUs (AMD EPYC).", "Together these used 15 vCPU-minutes."]}}